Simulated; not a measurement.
{"property": "adsorption energy", "adsorbate": "BMe3", "adsorbate_name": "trimethylborane", "adsorbate_formula": "C3H9B", "surface": "bare CoSi₂(111), ending in a Si–Co–Si trilayer", "series": ["Adsorption of compounds of B on bare CoSi₂(111), ending in a Si–Co–Si trilayer, changing the ligands", "Adsorption of the compounds MMe3 on bare CoSi₂(111), ending in a Si–Co–Si trilayer, changing the central atom M", "Adsorption of BMe3 on bare silicides and aluminides, changing the compound"], "definition": "The energy of the slab with one adsorbate, less those of the relaxed clean slab and the free adsorbate, so that a negative one means binding. It has no zero-point, thermal or spin–orbit term.", "method": "Plane-wave PAW DFT, with a dipole correction and Gaussian smearing of 0.2 eV, extrapolated to none. r²SCAN+rVV10 relaxed the slabs at a cutoff of 570 eV with a shifted 3×3 mesh. rev-vdW-DF2 and vdW-DF2 each relaxed the lowest structure and its references again, with no search of its own (so a looser form may be lower in it) and with the slab scaled to its own lattice, at 510 eV (570 for vdW-DF2). The free adsorbate is in a box, at Γ with 0.01 eV of smearing, relaxed from a conformer that the learned potential OrbMol chose. The DFT code's cutoffs are the middle of a smooth edge, and its single points have its search for lower electronic states. The slab's runs have no spin.", "slab": "The slab was cut from the bulk crystal, with 3 Si–Co–Si trilayers. The lowest is held at the bulk's places. Its cell has 54 Si and 27 Co, and one adsorbate on one side, which is 0.91 per nm².", "search": "The learned potential PET-MAD with D3 and another learned potential proposed poses from 240 starts and 48 further moves. DFT took a few steps in 10 trials, and went on to relax 4. The search was for the whole molecule, and didn't look for its reactions, whose products may lie much lower. Starts were put in contact, so a barrier may lie between the gas and a structure here.", "known_errors": "This sort of face wasn't checked against measurements. On others r²SCAN+rVV10 mostly bound small adsorbates too strongly, with mean errors of 23% for atoms, radicals and CO on bare metals, 31% for other molecules there and 41% on bare conducting compounds. Against the RPA on its own structures, on Cu, Ru, Mo and TiN, r²SCAN+rVV10 bound molecules more strongly by 0.42 eV on average (44%, in 38 cases), and atoms and radicals by 0.45 eV (12%, in 17). rev-vdW-DF2 did so by 21% and 13%. In 70 random cases, two searches that were at least as thorough as this one differed by over 0.05 eV in five (by up to 1.2 eV, or about 50%), and in a sixth only one of them found a minimum with the molecule whole. So a lower structure is missed in a few per cent or more. In 25 cases, 1.3 to 2 times the area moved the energy by 0.02 eV on average (1%), and 0.19 at most. On ten metallic faces two more held layers moved CO's and O's energies by 0.06 eV on average (2%), and by 0.13 at most.", "adsorption_energy_eV": {"r²SCAN+rVV10": -0.39, "rev-vdW-DF2": -0.37, "vdW-DF2": -0.36}, "agreement": "The 3 functionals agree on the sign. They span 0.03 eV, or 8% of r²SCAN+rVV10's value.", "in_r²SCAN+rVV10": {"geometry": {"about": "A bond here is a distance within 0.4 Å of the sum of two covalent radii, or 0.3 Å with H.", "binding": "No atom of it is within bonding distance of the surface, and it has no ordinary hydrogen bond.", "pair_that_comes_nearest_to_a_bond_ang": {"adsorbate C to surface Si": 3.71}, "height_of_its_lowest_B_over_the_outermost_Si_ang": 3.3, "largest_move_in_the_slab_but_for_H_ang": {"Co": 0.02}, "shortest_distance_to_its_periodic_images_ang": 7.21}, "parts_of_the_energy_eV": {"straining_the_slab": 0.0, "straining_the_adsorbate": 0.01, "joining_the_two_in_those_shapes": -0.4}, "rVV10's_term_within_the_whole_eV": -0.28, "bader_charges_e": {"net_on_the_adsorbate's_atoms": -0.05}, "dipole_of_the_free_adsorbate_debye": 0.04, "work_function_clean_and_covered_eV": [5.33, 5.19], "structure": {"about": "In Å, from the slab's nearest atom, with z along the outward normal.", "cell_ang": [[11.259, 0.0, 0.0], [-5.629, 9.75, 0.0], [0.0, 0.0, 29.0]], "adsorbate": ["B 0.00 -2.16 3.31", "C 1.14 -1.09 3.36", "H 1.63 -1.16 4.34", "H 0.82 -0.05 3.24", "H 1.94 -1.29 2.64", "C 0.37 -3.69 3.36", "H 0.06 -4.07 4.34", "H -0.22 -4.28 2.64", "H 1.43 -3.93 3.23", "C -1.50 -1.72 3.36", "H -2.24 -2.51 3.24", "H -1.72 -0.92 2.64", "H -1.68 -1.26 4.34"], "nearest_atoms_of_the_slab": ["Si 0.00 0.00 0.00", "Si 1.87 -3.25 0.00", "Si -1.88 -3.25 0.00", "Si 3.75 0.00 0.02", "Si 0.00 -6.50 0.02", "Si -3.75 0.00 0.02", "Co -1.87 1.08 -0.64", "Co 3.75 -2.17 -0.64", "Co -1.87 -5.42 -0.64", "Co 0.00 -2.17 -0.67"]}}, "as_the_other_functionals_relaxed_it": {"rev-vdW-DF2": {"lattice_longer_by_percent": 0.8, "distance_from_its_H_to_Si_ang": 3.28}, "vdW-DF2": {"lattice_longer_by_percent": 3.1, "distance_from_its_H_to_Si_ang": 3.37}}, "orbital_levels_from_the_vacuum_eV": {"about": "An empty level within 1.2 eV of the vacuum is left out.", "r²SCAN+rVV10": {"free_adsorbate": {"highest_filled": -7.38}}}, "runs_below": "They are those on the slab with its adsorbate, and any that ran out of memory. The references' had like inputs, and are left out with their warnings. The first steps were stopped after six on purpose, which the DFT code can call a failure.", "run_times": ["relaxations with a learned potential, and not DFT (94 atoms): 40 s on one shared H100.", "search for poses with the learned potential PET-MAD-S 1.6.0 and D3 (94 atoms): 1,370 s on 16 vCPUs (AMD EPYC).", "r²SCAN+rVV10 first steps from several poses in the DFT code, 3 runs (94 atoms): 690 to 2,463 s each on 8 vCPUs (AMD EPYC, Intel Xeon).", "r²SCAN+rVV10 relaxation, 4 runs (94 atoms): 122 to 139 s each on 8 vCPUs (AMD EPYC).", "r²SCAN+rVV10 single point, 4 runs (94 atoms): 322 to 687 s each on 8 vCPUs (AMD EPYC, Intel Xeon).", "rev-vdW-DF2 relaxation (94 atoms): 188 s on 8 vCPUs (AMD EPYC).", "rev-vdW-DF2 single point (94 atoms): 249 s on 8 vCPUs (Intel Xeon).", "vdW-DF2 relaxation (94 atoms): 689 s on 8 vCPUs (AMD EPYC).", "vdW-DF2 single point (94 atoms): 101 s on 8 vCPUs (AMD EPYC)."]}